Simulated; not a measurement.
{"formula": "La7GeP5", "space_group": "Cmcm", "property": "magnetic moments under pressure", "method": {"name": "r²SCAN+rVV10, from cells of slightly less and more volume with the shape and atoms relaxed, at 0 K", "program": "dft", "known_error": "In our tests of r²SCAN on three strongly magnetic metals, the net moment's fall with pressure was within 12% of the measured one in two of them, but three times too small in YFe₂, and in 29 crystals whose d ln m/d ln V was 1 or more, another meta-GGA found no magnetic order in half, and typically differed by a factor of two in the rest."}, "notes": ["The remaining notes are on the crystal's structure and ground state.", "r²SCAN+rVV10 can give a metal moments that are too large, or that the real one lacks, and can choose the wrong order."], "caution": "The crystal's structure or ground state is in some doubt; see the notes after the results.", "values": {"log_moment_slope_with_log_volume": 1.25, "hydrostatic_bulk_modulus_GPa": 66.4}, "structure": {"cell": {"a": 4.272, "b": 14.004, "c": 25.162}, "sites": [["La", "4c", 0, 0.4556, 0.25], ["La", "8f", 0, 0.0879, 0.6062], ["La", "8f", 0, 0.1829, 0.1769], ["La", "8f", 0, 0.363, 0.5354], ["Ge", "4c", 0, 0.7982, 0.25], ["P", "4a", 0, 0, 0], ["P", "8f", 0, 0.2736, 0.0741], ["P", "8f", 0, 0.4533, 0.6448]], "relaxed_in": "r²SCAN+rVV10", "starting_structure": "a calculated one from the Alexandria database"}, "ground_state": {"method": "r²SCAN+rVV10", "program": "dft", "energy_above_hull_meV_per_atom": 0, "magnetic_order": "ferromagnetic", "kind_of_order_is_decided_in_this_method": false}, "notes_on_the_results": {"notes": ["With 2% less and more volume (steps of 0.02 in ln V), and the shape and atoms relaxed, in the same magnetic order, the pressure changes by +1.38 and −1.28 GPa, which is a bulk modulus of 66.4 GPa. Each 1% of volume changes a by 0.30%, b by 0.30% and c by 0.40%.", "The integral of the spin density's size, which is 0.07 μB per atom, changes by −2.88% when squeezed and by +2.10% when stretched, so d ln m/d ln V is 1.25. The net moment changes by −0.025 and +0.018 μB per formula unit.", "The remaining notes are on the crystal's structure and ground state.", "The magnetic order is undecided, since a rougher run with opposed spins, which are slight within the atomic spheres, ended near or below parallel spins and wasn't followed up."]}, "run_times": {"this_property": ["r²SCAN+rVV10 relaxation in a fixed cell, 6 runs (26 atoms, 160 k-points, spin-polarised): from 96 s (3 steps) to 6.8 min (4 steps) on 16 vCPUs, summing to 27 min."]}}